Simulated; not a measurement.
{"formula": "Ac2SnAt2", "space_group": "R-3m", "property": "refractive index and optical absorption", "method": {"name": "r²SCAN+rVV10 by independent particles, moved to HSE06's gap, without excitons, local fields, phonons or spin–orbit coupling", "program": "dft", "known_error": "In our tests on 54 crystals with direct gaps over 1.2 eV, it missed the refractive index measured below the gap by 3% on average, while Abbe numbers were about a quarter too high, and absorption near the edge was often only half the measured."}, "notes": ["Local fields would lower the index and the absorption most for light polarised perpendicular to its layers. In our tests on four layered semiconductors, that index less the one within the layers was 0.2 to 0.6 too high, so a large birefringence may be half the real one, and a small one many times too small or of the wrong sign. If p, d or f levels of At form a band edge, spin–orbit coupling mixes them, which can shrink the spread between polarisations.", "The onsets share the error of HSE06's gap. We have no test against measurement on compounds of Po or At, and in our tests on 56 of Tl, Pb or Bi, HSE06 without spin–orbit coupling missed the measured gap by 0.5 eV on average, and was usually too wide.", "Coordinates of k are in the reciprocal axes of the conventional cell.", "The remaining notes are on the crystal's structure and ground state.", "Nearly all the compounds of At from which the hull is built are copies of like elements' compounds, so a missing competing phase is likelier than usual.", "Spin–orbit coupling, left out unless a result names it, is strong in At. In our r²SCAN tests it raised four astatides' formation energies by 0.2 eV per At atom, lowered KAtF₄'s by as much, and narrowed the astatides' gaps by up to 0.9 eV.", "The ground state's two gaps alone don't show whether spin–orbit coupling has inverted the bands.", "With spin–orbit coupling a gap in r²SCAN+rVV10 is usually too narrow, unless the bands are inverted, so it needn't be nearer the real one than the gap without."], "caution": "Some of these results are doubtful; see the notes after them.", "values": {"refractive_index_at_long_wavelengths": 3.29, "electronic_permittivity": 10.9, "refractive_index_at_589_nm": 2.96, "refractive_index_at_589_nm_by_polarisation": {"across c": 2.77, "along c": 3.31}, "birefringence_at_long_wavelengths": 0.661, "birefringence_at_589_nm": 0.535, "abbe_number": null, "onset_of_direct_absorption_at_1_per_μm_eV": 0.83, "onset_above_band_gap_eV": 0.12, "onset_of_direct_absorption_at_10_per_μm_eV": 0.85, "direct_absorption_at_589_nm_per_μm": 21, "efficiency_of_an_ideal_solar_cell_0.5_μm_thick_by_direct_absorption_percent": 21.1}, "structure": {"cell": {"a": 4.829, "c": 33.843}, "sites": [["Ac", "6c", 0, 0, 0.3874], ["Sn", "3a", 0, 0, 0], ["At", "6c", 0, 0, 0.2156]], "relaxed_in": "r²SCAN+rVV10", "starting_structure": "a guess, made by putting other elements into another crystal's structure, with its cell estimated from like compounds, by learned potentials and a fit to DFT's volumes"}, "ground_state": {"method": "r²SCAN+rVV10", "program": "dft", "energy_above_hull_meV_per_atom": 0, "magnetic_order": "none"}, "notes_on_the_results": {"notes": ["Every transition is moved up by 0.17 eV, which makes the least direct gap 0.83 eV, as in HSE06. The band gap in HSE06 is 0.71 eV, and without phonons nothing is absorbed between the two.", "The transition across r²SCAN+rVV10's least direct gap, at the zone-boundary point k = (0.5, 0, 0.5), is allowed: its Kane energy 2|p|²/m is 1.05 eV, as a mean over polarisations (1.6 across c and 0.00 along c).", "Some polarisation reaches 1 per μm at 0.83 eV, and at 1.16 eV all of them do, a spread of 0.33 eV. By axis, it is first reached at 0.83 eV across c and 1.16 eV along c.", "Up to 8 eV, the mean ε₂, smoothed by 0.1 eV, has peaks of 9.6 at 1.0 eV and 9.2 at 4.3 eV.", "Light of 589 nm lies above the direct gap, so the index there is the real part of a complex one, which we haven't tested and which can change fast with the wavelength. The mean index doesn't rise from 656 nm to 486, where it is 2.83 and 2.66, so it has no Abbe number.", "Sunlight (AM1.5G) offers 59.9 mA/cm² above the band gap of 0.71 eV, of which a film 500 nm thick on a mirror, with no reflection at its front, absorbs 52.8 by direct transitions. With only the radiative loss of a perfect absorber with that gap, a film's efficiency would be 21.1%.", "Spin–orbit coupling, which is left out, narrows the least direct gap by 0.13 eV, and may move the onsets by as much. A solar cell's efficiency could be far from this one.", "Spin–orbit coupling may invert these bands, which would make this spectrum's edge false.", "The remaining notes are on the crystal's structure and ground state.", "At its size, the gap in r²SCAN+rVV10 is typically 20 to 40% too narrow, by our tests, and can be under half the real one."]}, "run_times": {"this_property": ["HSE06 single point with band energies (5 atoms, 100 k-points, bands at 4 k-points): 83 s on 32 vCPUs (Intel Xeon).", "r²SCAN+rVV10 single point with independent-particle optics, 2 runs (5 atoms, 200 k-points): 61 s (1 k-point for the optics, 35 empty bands) and 7.8 min (62 empty bands, k·p interpolation between the k-points) on 4 vCPUs (Intel Xeon).", "Together these used 80 vCPU-minutes."]}}